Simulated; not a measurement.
{"formula": "TiTaFeIr", "space_group": "F-43m", "property": "optical response and colour of a metal", "method": {"name": "r²SCAN", "program": "dft", "known_error": "In our tests on 21 metals, its reflectance near 633 nm missed the measured one by 4 percentage points in the median, but by 19 to 28 in copper, TiN and AuAl₂, and in an earlier test by 38 in VN."}, "notes": ["The spectrum is that of independent particles, without local fields or spin–orbit coupling. The free electrons' damping isn't calculated, but taken as 0.1 eV. The transitions between bands are smeared by 0.1 eV, and their lifetimes, which would smooth peaks and dips, are left out.", "A reflectance is a flat surface's at normal incidence, and the colour is that of its mirror reflection in daylight. They and ε are means over polarisations. The film is free-standing and has that mean ε, and the sunlight is AM1.5G. The sphere is far smaller than the wavelength, and a value for a range is a mean over photon energy.", "These are the figures of the magnetic order that is given, and can change much with that order. The plasma energy and colour can be far off if the moments are false.", "The lowest plasmon is taken as the first energy at which ε₁ rises through zero with an ε₂ under 2, or under 5 if that zero is sharp. The strongest peak of energy loss can lie far higher. Over 8 eV ε₁ often grazes zero, so the plasmon can be many eV wide, and another zero could have counted. Its energy hasn't been tested against measurement.", "The remaining notes are on the crystal's structure and ground state.", "r²SCAN puts the magnetic metals Cr, Fe and Co too low in energy beside many of their compounds, so one that has been made can seem unstable, most of all where that element is among its competing phases.", "r²SCAN can give a metal moments that are too large, or that the real one lacks, and can choose the wrong order."], "structure": {"cell": {"a": 6.199}, "sites": [["Ti", "4a", 0, 0, 0], ["Ta", "4b", 0.5, 0.5, 0.5], ["Fe", "4c", 0.25, 0.25, 0.25], ["Ir", "4d", 0.75, 0.75, 0.75]], "relaxed_in": "r²SCAN", "starting_structure": "a calculated one from the Alexandria database"}, "values": {"unscreened_plasma_energy_of_free_electrons_eV": 3.96, "lowest_plasmon_eV": 17.03, "interband_onset_eV": null, "reflectance_percent": {"450 nm": 52, "550 nm": 51, "633 nm": 56, "650 nm": 57}, "permittivity_at_633_nm": {"ε1": 0.85, "ε2": 24}, "interband_ε2": {"0.5 eV": 61, "0.75 eV": 30, "1 eV": 42, "1.25 eV": 39, "1.5 eV": 32, "2 eV": 23, "3 eV": 19, "5 eV": 14}, "colour_CIELAB": {"L*": 77, "a*": 3, "b*": 1, "C*": 3}, "sunlight_absorbed_by_an_opaque_piece_percent": 42, "daylight_through_a_10_nm_film_percent": 21, "absorption_of_a_small_sphere_in_water_um2_per_um3": {"400 to 700 nm": 11, "700 to 1350 nm": 3.9}, "mean_interband_ε2_from_800_to_2500_nm": 38}, "ground_state": {"method": "r²SCAN", "program": "dft", "energy_above_hull_meV_per_atom": 75, "magnetic_order": "ferromagnetic"}, "notes_on_the_results": {"notes": ["The mean ε₁ first rises through zero at 0.75 eV, but with an ε₂ of 34 that is too damped to count as a plasmon. The lowest zero that is sharp, or has little loss, is the plasmon at 17.03 eV.", "Up to 8 eV, the mean ε₂ of the transitions between bands has a local peak of 40 at 1.1 eV. It is already over 1 at 0.3 eV, the lowest energy that is looked at, so no onset is given. A clear window, in which it stays under 1 just above the plasmon, is looked for only where the plasmon lies under 5 eV.", "The absorption of a small sphere of it in water has no strong, clear peak between 0.5 and 5 eV, but rises to 37 μm² per μm³ by 5 eV. The sphere's plasmon needs ε₁ near −3.5 and a small ε₂."]}, "run_times": {"this_property": ["r²SCAN single point with independent-particle optics (4 atoms, 15×15×15 k-mesh, 70 bands, k·p interpolation between the k-points, spin-polarised): 2.3 min on 4 vCPUs (Intel Xeon)."]}}